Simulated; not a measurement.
{"formula": "Pb3(B3O7)(NO3)", "space_group": "Pnma", "property": "band gap", "method": {"name": "HSE06, without phonons or spin–orbit coupling, but for the values that name the coupling", "program": "dft", "known_error": "In our tests on 56 compounds of Tl, Pb or Bi, HSE06 without spin–orbit coupling missed the measured gap by 0.5 eV on average, and was usually too wide."}, "notes": ["The nitrate ion also absorbs light near 4.1 eV, by an excitation within the ion, which a band gap leaves out (in water at 303 nm: Holliman et al., 2017, Sci. Rep. 7, 11105).", "The change that spin–orbit coupling makes to the gap is from HSE06 made self-consistent with it.", "HSE06's band edges weren't searched for again with the coupling, so its gap with that may really be narrower.", "In our tests on 16 gaps under 4 eV, HSE06 with the coupling was 0.2 eV narrower than measured on average, and it can be 1 eV narrower in an ionic crystal.", "Coordinates of k are in the reciprocal axes of the conventional cell."], "caution": "The crystal's structure or ground state is in some doubt; see the notes after the results.", "values": {"band_gap_eV": 4.5, "gap_type": "indirect, but nearly direct", "valence_top_at": "Γ", "conduction_bottom_at": "zone-boundary point k = (0.5, 0, 0.5)", "least_direct_gap_eV": 4.51, "least_direct_gap_at": "Γ", "band_gap_with_spin_orbit_eV": 4.3, "gap_type_with_spin_orbit": "direct, or nearly so", "least_direct_gap_with_spin_orbit_eV": 4.3}, "structure": {"cell": {"a": 10.392, "b": 7.987, "c": 11.162}, "sites": [["Pb", "4c", 0.2248, 0.25, 0.0387], ["Pb", "8d", 0.0802, 0.5206, 0.768], ["B", "4c", 0.1581, 0.25, 0.3046], ["B", "8d", 0.1243, 0.0982, 0.4969], ["N", "4c", 0.3863, 0.25, 0.5866], ["O", "4c", 0.0512, 0.25, 0.218], ["O", "4c", 0.1055, 0.25, 0.5559], ["O", "4c", 0.2801, 0.25, 0.2377], ["O", "4c", 0.3712, 0.25, 0.6977], ["O", "8d", 0.1038, 0.6137, 0.0308], ["O", "8d", 0.1216, 0.5448, 0.5628], ["O", "8d", 0.1519, 0.0958, 0.3772]], "relaxed_in": "r²SCAN", "starting_structure": "a measured one from the Crystallography Open Database"}, "ground_state": {"method": "r²SCAN", "program": "dft", "energy_above_hull_meV_per_atom": 0, "band_gap_eV": 3.52, "band_gap_with_spin_orbit_eV": 3.4, "magnetic_order": "none"}, "notes_on_the_results": {"notes": ["The remaining notes are on the crystal's structure and ground state.", "The ground state's band edges weren't searched for again with spin–orbit coupling, so its gap with that may be too wide."]}, "run_times": {"this_property": ["HSE06 single point with band energies (68 atoms, 8 k-points, bands at 4 k-points): 76 s on 32 vCPUs (Intel Xeon).", "HSE06 single point with band energies (68 atoms, 8 k-points, bands at 1 k-point): 46 s on 32 vCPUs (AMD EPYC).", "HSE06+SOC single point with band energies (68 atoms, 8 k-points, bands at 1 k-point): 5.3 min on 32 vCPUs (AMD EPYC).", "Together these used 3.9 vCPU-hours."]}}